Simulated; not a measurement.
{"formula": "Zn2MoO4(TeO3)", "space_group": "P2_1", "property": "a U for most anions' p and metals' d shells, and the gap", "method": {"name": "ACBN0, starting from the crystal as relaxed in r²SCAN", "program": "Octopus 16.4; Quantum ESPRESSO 7.5", "run_in": "PBEsol+U by ACBN0", "as_run": ["Octopus calculated a U, less its J, for each shell below, from its own orbitals and occupations by ACBN0, self-consistently in PBEsol, without spin or spin–orbit coupling and with no atom moved."], "by_quantity": ["band gap: PBEsol with ACBN0's U's"], "in_general": "ACBN0 gives most anions' p shells and most metals' filled or filling d shells a U, from their Hartree–Fock energy, self-consistently in PBEsol without spin–orbit coupling. Its orbitals aren't orthogonalised, which can change gaps by 1 eV. A magnet starts from its ground state's order, and its orbitals' states aren't searched. On 67 crystals, four magnetic, our tests missed measured gaps by 0.5 eV on average, and by up to 2.4. Octopus calculates the U's and the bands, and Quantum ESPRESSO checks the gap with the same U's. Our own scripts read the gaps from them."}, "notes": ["Octopus calculated a U, less its J, for each shell below, from its own orbitals and occupations by ACBN0, self-consistently in PBEsol, without spin or spin–orbit coupling and with no atom moved.", "The band edges were sought on the k-mesh, and at the ground state's own edges and nearest valleys."], "structure": {"cell": {"a": 5.163, "b": 8.43, "c": 7.267, "beta": 99.53}, "sites": [["Zn", "2a", 0.0233, 0, 0.2616], ["Zn", "2a", 0.4476, 0.176, 0.9859], ["Mo", "2a", 0.4227, 0.67, 0.4832], ["Te", "2a", 0.0141, 0.8886, 0.8574], ["O", "2a", 0.1882, 0.346, 0.954], ["O", "2a", 0.2057, 0.6972, 0.8689], ["O", "2a", 0.2212, 0.5204, 0.5522], ["O", "2a", 0.2454, 0.8484, 0.4473], ["O", "2a", 0.2522, 0.9891, 0.0487], ["O", "2a", 0.2872, 0.1935, 0.3453], ["O", "2a", 0.4966, 0.1096, 0.7337]], "relaxed_in": "r²SCAN", "starting_structure": "a measured one from the Crystallography Open Database"}, "values": {"band_gap_by_ACBN0_in_eV": 3.63, "mean_U_of_the_most_electronegative_anion's_p_shell_by_ACBN0_in_eV": 5.0}, "notes_on_the_results": {"notes": ["Hubbard U: Mo 4d 0.26, Zn1 3d 11.32, Zn2 3d 1.44, O1 2p 4.84, O2 2p 4.85, O3 2p 5.03, O4 2p 5.07, O5 2p 4.78, O6 2p 5.13, O7 2p 5.47 and Te 5p 0.08 eV. No other shell gets one. A state counts towards a U by its share on that shell, so the U is smaller, often by half, where the shell's band mixes with another.", "Band gap: those U's give 3.63 eV (Quantum ESPRESSO, which checks it, gives 3.60 eV). It is direct. In plain PBEsol, on the same structure, the gap is 3.44 eV."]}, "run_times": {"this_calculation": ["Octopus, PBEsol ACBN0 self-consistent DFT+U ground state with a second run without U (22 atoms, 16 k-points, 30×44×50 real-space grid): 1.9 h on 16 vCPUs (Intel Xeon)."]}}